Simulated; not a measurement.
{"formula": "Ba4Zn3F14", "space_group": "P-62m", "property": "Seebeck coefficient against doping and temperature", "of": {"carriers": "electrons"}, "method": {"name": "Boltzmann equation at a constant relaxation time, on HSE06's bands with spin–orbit coupling, as our own script fitted them to its levels and r²SCAN's", "program": "The DFT code and BoltzTraP2 26.3.1", "known_error": "In our only tests with gaps over 1 eV in r²SCAN, on three oxides and TiCoSb, whose gaps reach 2.2 eV, it fell short of all 14 measured coefficients, typically by a third."}, "notes": ["BoltzTraP2 interpolated the bands from 31 k-points that symmetry leaves distinct, and misses further points near the edges by about 2 meV.", "Each mass is that of one parabolic band with as many electrons and the same conductivity or Seebeck coefficient.", "The values without an axis are for grains of all orientations side by side.", "While one sign of carrier conducts, the coefficient depends on how the relaxation time changes with energy, and not on its length. The second set of values has scattering in proportion to the density of states, which in doped crystals missed measurements by more, nearly always falling short, and sometimes had the wrong sign.", "The highest power factor is sought among the dopings of 10¹⁷ to 10²¹ per cm³ that give the coefficient the carriers' own sign, and leave the Fermi level within 0.5 eV of the gap.", "Doping only moves the Fermi level in the static crystal's bands, which is crude at 10²¹ per cm³. Phonon drag and polarons are left out, and whether the crystal can be so doped or so heated isn't calculated.", "The remaining notes are on the crystal's structure and ground state.", "The gap of a halide in r²SCAN is typically 25 to 35% too narrow, by our tests."], "caution": "Some of these results are doubtful; see the notes after them.", "values": {"net_doping_per_cm3": [1e+18, 1e+19, 1e+20, 1e+21], "seebeck_coefficient_microvolt_per_K": {"300 K": [-419, -227, -77, null], "600 K": [-510, -314, -136, null], "900 K": [-563, -366, -179, null]}, "seebeck_coefficient_with_scattering_by_density_of_states_microvolt_per_K": {"300 K": [-368, -182, -50, null], "600 K": [-459, -265, -96, null], "900 K": [-510, -314, -132, null]}, "seebeck_coefficient_by_axis_microvolt_per_K": {"a": {"300 K": [-419, -228, -77, null], "600 K": [-511, -315, -138, null], "900 K": [-566, -368, -183, null]}, "c": {"300 K": [-418, -226, -75, null], "600 K": [-507, -311, -132, null], "900 K": [-557, -359, -172, null]}}, "conductivity_over_relaxation_time_1e18_per_ohm_m_s": {"300 K": [0.049, 0.49, 4.7, null], "600 K": [0.047, 0.47, 4.6, null], "900 K": [0.046, 0.46, 4.4, null]}, "conductivity_over_relaxation_time_by_axis_1e18_per_ohm_m_s": {"a": {"300 K": [0.05, 0.5, 4.8, null], "600 K": [0.049, 0.49, 4.7, null], "900 K": [0.047, 0.47, 4.6, null]}, "c": {"300 K": [0.047, 0.47, 4.4, null], "600 K": [0.045, 0.45, 4.3, null], "900 K": [0.042, 0.42, 4.0, null]}}, "fermi_level_above_the_conduction_band_bottom_eV": {"300 K": [-0.06, 0.01, 0.13, null], "600 K": [-0.18, -0.05, 0.12, null], "900 K": [-0.31, -0.13, 0.08, null]}, "conductivity_mass_in_electron_masses": {"300 K": [0.57, 0.58, 0.6, null], "600 K": [0.59, 0.6, 0.62, null], "900 K": [0.62, 0.62, 0.64, null]}, "seebeck_mass_in_electron_masses": {"300 K": [0.56, 0.56, 0.57, null], "600 K": [0.57, 0.57, 0.57, null], "900 K": [0.57, 0.57, 0.57, null]}, "highest_power_factor_over_relaxation_time_1e10_W_per_m_K2_s": {"300 K": 3.1, "600 K": 8.5, "900 K": 15}, "doping_at_that_power_factor_per_cm3": {"300 K": 4e+19, "600 K": 1e+20, "900 K": 2e+20}, "seebeck_coefficient_at_that_power_factor_microvolt_per_K": {"300 K": -130, "600 K": -136, "900 K": -141}, "gap_of_these_bands_eV": 7.41}, "structure": {"cell": {"a": 7.09, "c": 7.428}, "sites": [["Ba", "2c", "1/3", "2/3", 0], ["Ba", "2e", 0, 0, 0.2431], ["Zn", "3g", 0.4729, 0, 0.5], ["F", "2d", "1/3", "2/3", 0.5], ["F", "3f", 0.73, 0, 0], ["F", "3g", 0.7503, 0, 0.5], ["F", "6i", 0.3947, 0, 0.2477]], "relaxed_in": "r²SCAN", "starting_structure": "a guess, made by putting other elements into another crystal's structure, and relaxing or resizing it with learned potentials"}, "ground_state": {"method": "r²SCAN", "program": "dft", "energy_above_hull_meV_per_atom": 16, "magnetic_order": "none"}, "notes_on_the_results": {"notes": ["The bands are r²SCAN's, corrected by a fit to HSE06's own levels at 34 k-points. Near the edges the fit misses a point that is left out of it by about 2 meV, on average.", "The bands have a gap of 7.41 eV, against a gap of 5.70 eV in r²SCAN with spin–orbit coupling.", "Within 0.3 eV of their bottom, the conduction bands have minima at Γ (one valley).", "A null Seebeck coefficient at one doping is where the Fermi level would lie over 0.5 eV beyond the gap, which wasn't calculated."]}, "run_times": {"this_property": ["r²SCAN+SOC single point with band energies, 4 runs (21 atoms, 48 k-points): from 17 s (bands at 6 k-points) to 48 s (bands at 41 k-points) on 16 vCPUs, summing to 1.9 min.", "Gaussian-process model of a hybrid's correction to the bands, 3 runs: 1 to 2 s each on 4 vCPUs (AMD EPYC), summing to 4 s.", "HSE06+SOC single point with band energies, 5 runs (21 atoms, 3×3×3 k-mesh, light settings): from 2.0 min (bands at 6 k-points) to 5.3 min (bands at 5 k-points) on 32 vCPUs, summing to 15 min.", "BoltzTraP2, band interpolation and Boltzmann transport (21 atoms, 42 bands, 31 irreducible k-points): 10 s on 4 vCPUs (AMD EPYC).", "BoltzTraP2, band interpolation and search for valleys (21 atoms, 42 bands, 31 irreducible k-points): 2 s on 4 vCPUs (AMD EPYC).", "Together these used 8.3 vCPU-hours."]}}